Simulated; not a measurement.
{"formula": "Y2ScCu4Ge2Si2", "space_group": "Immm", "property": "optical response and colour of a metal", "method": {"name": "r²SCAN", "program": "dft", "known_error": "In our tests on 21 metals, its reflectance near 633 nm missed the measured one by 4 percentage points in the median, but by 19 to 28 in copper, TiN and AuAl₂, and in an earlier test by 38 in VN."}, "notes": ["The spectrum is that of independent particles, without local fields or spin–orbit coupling. The free electrons' damping isn't calculated, but taken as 0.1 eV. The transitions between bands are smeared by 0.1 eV, and their lifetimes, which would smooth peaks and dips, are left out.", "A reflectance is a flat surface's at normal incidence, and the colour is that of its mirror reflection in daylight. They and ε are means over polarisations. The film is free-standing and has that mean ε, and the sunlight is AM1.5G. The sphere is far smaller than the wavelength, and a value for a range is a mean over photon energy.", "r²SCAN puts the filled d bands of Cu too high, so any transitions from them begin too low, in a true metal by some tenths of an eV.", "The lowest plasmon is taken as the first energy at which ε₁ rises through zero with an ε₂ under 2, or under 5 if that zero is sharp. The strongest peak of energy loss can lie far higher. Over 8 eV ε₁ often grazes zero, so the plasmon can be many eV wide, and another zero could have counted. Its energy hasn't been tested against measurement."], "values": {"unscreened_plasma_energy_of_free_electrons_eV": 3.17, "least_unscreened_plasma_energy_over_polarisations_eV": 2.33, "polarisation_of_plasmon_and_onset": "along a", "lowest_plasmon_eV": 16.01, "interband_onset_eV": null, "reflectance_percent": {"450 nm": 47, "550 nm": 46, "633 nm": 51, "650 nm": 51}, "permittivity_at_633_nm": {"ε1": 6.2, "ε2": 21}, "interband_ε2": {"0.5 eV": 40, "0.75 eV": 20, "1 eV": 16, "1.25 eV": 15, "1.5 eV": 17, "2 eV": 20, "3 eV": 16, "5 eV": 9.1}, "colour_CIELAB": {"L*": 74, "a*": 3, "b*": 0, "C*": 3}, "sunlight_absorbed_by_an_opaque_piece_percent": 50, "daylight_through_a_10_nm_film_percent": 25, "width_of_hyperbolic_range_eV": 0.0, "absorption_of_a_small_sphere_in_water_um2_per_um3": {"400 to 700 nm": 12, "700 to 1350 nm": 5.0}, "mean_interband_ε2_from_800_to_2500_nm": 19}, "structure": {"cell": {"a": 4.109, "b": 6.452, "c": 13.678}, "sites": [["Y", "4i", 0, 0, 0.3706], ["Sc", "2b", 0, 0.5, 0.5], ["Cu", "8l", 0, 0.1908, 0.1748], ["Ge", "4g", 0, 0.2986, 0], ["Si", "4j", 0.5, 0, 0.2133]], "relaxed_in": "r²SCAN", "starting_structure": "a calculated one from the Open Quantum Materials Database"}, "ground_state": {"method": "r²SCAN", "program": "dft", "energy_above_hull_meV_per_atom": 28, "magnetic_order": "none"}, "notes_on_the_results": {"notes": ["The free electrons' plasma energy is 3.17 eV (4.0 along a, 3.0 along b and 2.3 along c). The plasmon is given for light polarised along a, where the crystal conducts best. That polarisation's ε₁ first rises through zero at 1.08 eV, but with an ε₂ of 16 that is too damped to count as a plasmon. The lowest zero that is sharp, or has little loss, is the plasmon at 16.01 eV.", "Up to 8 eV, the mean ε₂ of the transitions between bands has a local peak of 23 at 1.8 eV. For light polarised along a, the ε₂ of the transitions between bands is already over 1 at 0.3 eV, the lowest energy that is looked at, so no onset is given. A clear window, in which it stays under 1 just above the plasmon, is looked for only where the plasmon lies under 5 eV.", "At 633 nm, depending on the polarisation, it reflects 51% along a, 50% along b and 52% along c, a contrast of 2 points.", "The absorption of a small sphere of it in water has no strong, clear peak between 0.5 and 5 eV, but rises to 59 μm² per μm³ by 5 eV. The sphere's plasmon needs ε₁ near −3.5 and a small ε₂.", "From 3.30 eV to 4.32 eV, ε₁ is negative for one polarisation and positive for another, and that is the widest of several such stretches. But to count as hyperbolic it has to be larger in size than ε₂ in both, and no such range is 0.05 eV wide. Within that stretch it comes nearest at 3.51 eV, where ε is 2.6 + 14i along a, −2.9 + 16i along b and 0.96 + 15i along c."]}, "run_times": {"this_property": ["r²SCAN single point with independent-particle optics (11 atoms, 432 k-points, 143 bands, k·p interpolation between the k-points): 2.5 min on 4 vCPUs (AMD EPYC)."]}}